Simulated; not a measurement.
{"formula": "Sr5Pd2Ag", "space_group": "I4/mcm", "property": "electric field gradients and quadrupole couplings", "method": {"name": "r²SCAN", "program": "our DFT code", "known_error": "In our tests on 74 crystals, 83 quadrupole couplings of various elements lay typically 10% from the measured ones, and within 25% four times in five, though small ones can be far off."}, "notes": ["The gradients are for atoms at rest. Vzz is the tensor's principal value of largest size. A coupling is the size of eQVzz/h, for the isotope's tabulated quadrupole moment Q (Stone, IAEA, INDC(NDS)-0833, 2021). A site's number counts its element's sites in the structure's order.", "The gradient at Pd is what is left of large parts that cancel. In our repeats of gradients over 0.3 × 10²¹ V/m² that passed our other checks, our DFT code's and VASP's sizes differed by over a quarter at 3 of 36 sites of Pd and 12 of 55 of Pt."], "caution": "Some of these results are doubtful; see the notes after them.", "values": {"sites": {"Sr1": {"Vzz_1e21_V_per_m2": 4.22, "asymmetry": 0.0, "isotope": "87Sr", "quadrupole_coupling_size_MHz": 31.1, "highest_NQR_line_MHz": 5.18}, "Sr2": {"Vzz_1e21_V_per_m2": -1.17, "asymmetry": 0.91, "isotope": "87Sr", "quadrupole_coupling_size_MHz": 8.64, "highest_NQR_line_MHz": 1.34}, "Pd": {"Vzz_1e21_V_per_m2": -6.65, "asymmetry": 0.23, "Vzz_axis": "at right angles to c (towards a neighbouring Pd)", "isotope": "105Pd", "quadrupole_coupling_size_MHz": 106, "highest_NQR_line_MHz": 31.5}, "Ag": {"Vzz_1e21_V_per_m2": -5.36, "asymmetry": 0.0}}}, "structure": {"cell": {"a": 8.249, "c": 15.546}, "sites": [["Sr", "4c", 0, 0, 0], ["Sr", "16l", 0.1692, 0.6692, 0.1359], ["Pd", "8h", 0.3782, 0.8782, 0], ["Ag", "4a", 0, 0, 0.25]], "relaxed_in": "r²SCAN", "starting_structure": "a calculated one from the Alexandria database"}, "ground_state": {"method": "r²SCAN", "program": "our DFT code", "energy_above_hull_meV_per_atom": 5, "magnetic_order": "none"}, "notes_on_the_results": {"notes": ["By Löwdin's projections, Pd's d orbitals hold 9.46 electrons, and dxy + dx²−y² − (dxz + dyz)/2 − dz² is +0.01, with z along the axis of Vzz. These counts move charge from anions to cations, so they compare only between sites with like neighbours, and to about 0.03 electron. A positive imbalance makes Vzz more positive, but uneven p orbitals, which aren't counted, often outweigh it.", "At Sr1, Sr2 and Ag, a coarser mesh of k-points may change the gradient by up to a quarter, or by 0.04 × 10²¹ V/m² where it is small.", "Where the asymmetry is near 1, Vzz's sign and axis say little."]}, "run_times": {"this_property": ["Our DFT code, r²SCAN single point with electric field gradients, 2 runs (16 atoms): 13 s (392 k-points) and 14 s (200 k-points) on 16 vCPUs (AMD EPYC).", "Our DFT code, r²SCAN single point (16 atoms, 200 k-points): 14 s on 16 vCPUs (AMD EPYC).", "Together these used 11 vCPU-minutes."]}}